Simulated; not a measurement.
{"material": "P-31c Ti₆O(10-10) on Pm-3m LuPd(110)", "family": "joints between two conductors", "design": {"substrate": "LuPd", "film": "Ti6O", "fit": 1}, "method": "One abrupt interface between two stoichiometric slabs in vacuum, at 0 K, with the film strained to the substrate. Indices are on the axes of each space group's standard setting. Each crystal was relaxed beforehand in r²SCAN+rVV10 in VASP. The learned potential PET-MAD ranked its faces and endings, and with D3 chose the arrangement, and but for magnetic metals and some other magnets set the film's thinning and inner displacements and each slab's far face, which DFT holds as they are. r²SCAN+rVV10 in our DFT code (PAW, 480 eV, dipole correction) relaxed up to 6 Å on each side of the interface, and the same atoms of each slab alone, for up to three pairs of endings. The values are those of the pair with the highest work of separation less the cost of its two cuts, which is the potential's less what the bare slabs gain in DFT.", "check_against_measurements": {"summary": "The works were compared with published values for 30 pairs. The 6 pairs of solid elements, whose values rest on estimated surface energies, were 0.27 J/m² off (root mean square), but the 24 of a metal on a carbide, nitride or boride, mostly measured as liquid drops and then raised by 28% (the median by which the solid metals' calculated surface energies exceed their liquids' measured surface tensions), were 1.3 J/m² too high on average, and their differences hardly beat predicting none (1.15 against 1.26 J/m²). The work functions of 41 faces, nearly all of elements, were 0.31 eV off, and 0.11 eV too low on average. Works between other compounds, and the distance, are unchecked. About a fifth of the library was added after this comparison: most of its magnets, ordered alloys and semimetals, every crystal of over 24 atoms, and those with Pr, Nd or a noble gas.", "properties": {"work of separation": {"bar": "missed, with an error in a change of 1.18 J/m², against a bar of 0.45 and 1.44 for predicting no change", "least_change_taken_as_resolved": "1.45 J/m²"}, "contact potential": {"bar": "missed, with an error in a change of 0.41 eV, against a bar of 0.30 and 0.82 for predicting no change", "least_change_taken_as_resolved": "0.45 eV"}}}, "known_limit": "Where our DFT code holds a lanthanide's 4f shell in the core, it uses pslibrary's PAW files with an added f projector. That projector was set by agreement with VASP, so a repeat in VASP isn't wholly independent.", "warnings": ["The 4f electrons of Lu are held in the core, as for a trivalent atom, by pslibrary's PAW files with an added f projector that was set by agreement with VASP.", "Nothing tests how far the two crystals would react in time, or whether this interface could be grown. Other faces, endings or oxygen contents can give very different values."], "substrate": {"formula": "LuPd", "space_group": "Pm-3m", "lattice_lengths_A": [3.395, 3.395, 3.395], "face": "(110)", "cells_in_the_ending": 1, "outer_planes_before_relaxing": "LuPd, LuPd at 2.4 Å", "on_the_relaxed_bare_face": "each element's outermost atom lies at a depth of 0.0 Å for Lu and 0.2 Å for Pd", "bare_work_function_eV": 3.51}, "film": {"formula": "Ti6O", "space_group": "P-31c", "lattice_lengths_A": [5.097, 5.097, 9.437], "face": "(10-10)", "cells_in_the_ending": 1, "outer_planes_before_relaxing": "Ti₄, Ti₄O at 1.5 Å, Ti₄O at 3.0 Å", "on_the_relaxed_bare_face": "each element's outermost atom lies at a depth of 0.0 Å for Ti and 1.3 Å for O", "note": "The lattice lengths are the unstrained crystal's, and the bare levels the strained film's.", "bare_work_function_eV": 3.27}, "fit": "2 cells of Ti₆O(10-10) on 6 of LuPd(110), with [0001] along [1-10], in 97.8 Å² and 144 atoms; the film is strained by +1.8% and −0.1% in the plane and −0.4% along its normal", "values": {"work_of_separation_J_per_m2": 2.65, "shortest_distance_across_A": 2.48, "contact_potential_eV": -0.24}, "standard_errors": {}, "definitions": {"work_of_separation_J_per_m2": "The energy to part the interface into two relaxed slabs, with the film still strained.", "shortest_distance_across_A": "The shortest distance between an atom of the substrate and one of the film.", "contact_potential_eV": "The film's work function less the substrate's, on the bare faces that join."}, "search": ["the learned potential PET-MAD, with D3's dispersion, relaxed 30 placings of 3 pairs of endings, and has a work of separation of 3.02 J/m² for this one", "LuPd ends, before relaxing and in one cell of its face, in LuPd, LuPd at 2.4 Å", "Ti₆O ends, before relaxing and in one cell of its face, in Ti₄, Ti₄O at 1.5 Å, Ti₄O at 3.0 Å"], "other_endings": ["in the same DFT with Ti₆O ending in Ti₄O, Ti₄O at 1.5 Å, Ti₄ at 2.9 Å, which ranks 0.16 J/m² behind: contact potential −0.25 eV and work of separation 2.49 J/m², with a bare work function of 3.26 eV for Ti₆O and O–Lu nearest across (its joined cell's furthest atom, of Pd, moved 0.91 Å)", "in the same DFT with Ti₆O ending in Ti₂, Ti₄O at 1.5 Å, Ti₄O at 3.0 Å (the cut goes through a plane of Ti₄, and leaves it partly filled, with Ti₂), which ranks 0.22 J/m² behind: contact potential −0.22 eV and work of separation 2.58 J/m², with a bare work function of 3.29 eV for Ti₆O and Ti–Pd nearest across (its joined cell's furthest atom, of Pd, moved 1.65 Å; less sure, for a rearranged joined cell and the start of a reaction or of mixing)"], "bonding": "shortest distance across 2.48 Å (Ti–Pd, the film's atom first); contacts within 1.17 times their covalent radii and 0.7 Å of both atoms' shortest: Ti–Pd 17.4 per nm² at 2.48–3.19 Å, Ti–Lu 12.3 per nm² at 2.76–3.48 Å", "structure": {"cell_A": [[0.0, 9.604, 0.0], [-10.186, 0.0, 0.0], [0.0, 0.0, 38.4]], "symbols": "Lu Pd Lu Pd Lu Pd Lu Pd Lu Pd Lu Pd Lu Pd Lu Pd Lu Pd Lu Pd Lu Pd Lu Pd Lu Pd Lu Pd Lu Pd Lu Pd Lu Pd Lu Pd Lu Pd Lu Pd Lu Pd Lu Pd Lu Pd Lu Pd Lu Pd Lu Pd Lu Pd Lu Pd Lu Pd Lu Pd Ti Ti O Ti Ti Ti Ti O Ti Ti Ti Ti Ti Ti Ti Ti O Ti Ti Ti Ti O Ti Ti Ti Ti Ti Ti Ti Ti O Ti Ti Ti Ti O Ti Ti Ti Ti Ti Ti Ti Ti O Ti Ti Ti Ti O Ti Ti Ti Ti Ti Ti Ti Ti O Ti Ti Ti Ti O Ti Ti Ti Ti Ti Ti Ti Ti O Ti Ti Ti Ti O Ti Ti Ti Ti Ti Ti", "substrate_atoms": 60, "positions_from_the_learned_potential_A": [[-6.79, 9.59, 7.49], [-5.09, 2.39, 7.75], [-6.79, 2.39, 9.97], [-5.09, 9.6, 9.83], [-6.79, 0.0, 12.32], [-5.09, 2.4, 12.32], [-6.73, 2.41, 14.55], [-4.95, 9.59, 14.57], [-6.71, 0.01, 16.73], [-5.56, 2.43, 17.87], [-6.79, 4.79, 7.49], [-5.09, 7.19, 7.75], [-6.79, 7.2, 9.97], [-5.09, 4.79, 9.83], [-6.79, 4.8, 12.32], [-5.09, 7.2, 12.32], [-6.75, 7.2, 14.56], [-4.98, 4.8, 14.6], [-6.79, 4.81, 16.76], [-5.65, 7.2, 17.89], [-3.4, 9.59, 7.49], [-1.7, 2.39, 7.75], [-3.4, 2.39, 9.97], [-1.7, 9.6, 9.83], [-3.4, 0.0, 12.32], [-1.7, 2.4, 12.32], [-3.41, 2.42, 14.9], [-1.74, 0.01, 14.76], [-3.4, 0.01, 17.16], [-1.46, 2.41, 17.44], [-3.4, 4.79, 7.49], [-1.7, 7.19, 7.75], [-3.4, 7.2, 9.97], [-1.7, 4.79, 9.83], [-3.4, 4.8, 12.32], [-1.7, 7.2, 12.32], [-3.42, 7.17, 14.93], [-1.75, 4.8, 14.89], [-3.5, 4.74, 17.32], [-1.39, 7.25, 17.56], [-0.0, 9.59, 7.49], [-8.49, 2.39, 7.75], [-0.0, 2.39, 9.97], [-8.49, 9.6, 9.83], [0.0, 0.0, 12.32], [-8.49, 2.4, 12.32], [-0.13, 2.42, 14.72], [-8.6, 0.01, 14.63], [-9.89, 0.07, 17.28], [-8.43, 2.42, 16.67], [-0.0, 4.79, 7.49], [-8.49, 7.19, 7.75], [-0.0, 7.2, 9.97], [-8.49, 4.79, 9.83], [0.0, 4.8, 12.32], [-8.49, 7.2, 12.32], [-0.15, 7.2, 14.74], [-8.62, 4.81, 14.64], [-9.95, 4.79, 17.38], [-8.47, 7.21, 16.67], [-1.03, 4.75, 30.86], [-3.11, 7.19, 30.85], [-4.61, 5.96, 30.91], [-3.14, 2.29, 30.85], [-1.01, 0.04, 30.85], [-3.66, 4.69, 29.58], [-0.48, 7.24, 29.57], [-2.07, 1.17, 29.54], [-0.38, 2.45, 29.42], [-3.76, 9.49, 29.41], [-2.89, 2.41, 28.05], [-1.25, 9.52, 28.05], [-1.16, 4.75, 27.99], [-2.98, 7.19, 27.99], [-3.74, 4.71, 26.56], [-0.41, 7.23, 26.56], [-2.08, 5.97, 26.56], [-0.37, 2.41, 26.54], [-3.77, 9.53, 26.53], [-1.24, 4.7, 25.11], [-2.9, 7.23, 25.11], [-9.72, 1.17, 25.1], [-2.95, 2.43, 25.09], [-1.21, 9.51, 25.09], [-0.37, 2.4, 23.62], [-3.76, 9.52, 23.67], [-3.81, 4.71, 23.64], [-0.38, 7.22, 23.6], [-1.17, 4.71, 22.2], [-2.92, 7.18, 22.08], [-4.64, 5.97, 22.22], [-2.89, 2.44, 22.12], [-1.22, 9.55, 22.14], [-3.89, 4.71, 20.73], [-0.38, 7.17, 20.69], [-2.18, 1.18, 20.66], [-0.47, 2.4, 20.48], [-3.85, 9.51, 20.91], [-3.34, 2.27, 19.25], [-1.45, 9.36, 19.44], [-1.54, 4.86, 19.58], [-3.42, 7.23, 19.17], [-6.12, 4.75, 30.86], [-8.21, 7.19, 30.85], [-9.71, 5.96, 30.91], [-8.23, 2.29, 30.85], [-6.1, 0.04, 30.85], [-8.75, 4.69, 29.58], [-5.57, 7.24, 29.57], [-7.17, 1.17, 29.54], [-5.48, 2.45, 29.42], [-8.86, 9.49, 29.41], [-7.99, 2.41, 28.05], [-6.35, 9.52, 28.05], [-6.26, 4.75, 27.99], [-8.08, 7.19, 27.99], [-8.83, 4.71, 26.56], [-5.5, 7.23, 26.56], [-7.17, 5.97, 26.56], [-5.47, 2.41, 26.54], [-8.86, 9.53, 26.53], [-6.34, 4.7, 25.11], [-8.0, 7.23, 25.11], [-4.62, 1.17, 25.1], [-8.04, 2.43, 25.09], [-6.3, 9.51, 25.09], [-5.5, 2.4, 23.66], [-8.89, 9.52, 23.64], [-8.88, 4.72, 23.61], [-5.46, 7.25, 23.62], [-6.34, 4.74, 22.24], [-8.08, 7.22, 22.11], [-9.71, 5.96, 22.15], [-8.11, 2.43, 22.05], [-6.44, 9.55, 22.17], [-8.94, 4.74, 20.61], [-5.56, 7.19, 20.83], [-7.19, 1.17, 20.61], [-5.54, 2.42, 20.87], [-8.89, 9.53, 20.6], [-8.05, 2.39, 19.16], [-5.96, 9.59, 19.41], [-6.22, 4.74, 19.46], [-8.09, 7.22, 19.14]], "relaxed_positions_A": [[-6.79, 9.59, 7.49], [-5.09, 2.39, 7.75], [-6.79, 2.39, 9.97], [-5.09, 9.6, 9.83], [-6.79, 0.0, 12.32], [-5.09, 2.4, 12.32], [-6.72, 2.41, 14.57], [-4.94, 9.58, 14.57], [-6.74, 0.01, 16.75], [-5.57, 2.42, 17.93], [-6.79, 4.79, 7.49], [-5.09, 7.19, 7.75], [-6.79, 7.2, 9.97], [-5.09, 4.79, 9.83], [-6.79, 4.8, 12.32], [-5.09, 7.2, 12.32], [-6.74, 7.2, 14.58], [-4.97, 4.8, 14.59], [-6.78, 4.81, 16.78], [-5.69, 7.21, 17.9], [-3.4, 9.59, 7.49], [-1.7, 2.39, 7.75], [-3.4, 2.39, 9.97], [-1.7, 9.6, 9.83], [-3.4, 0.0, 12.32], [-1.7, 2.4, 12.32], [-3.39, 2.41, 14.83], [-1.73, -0.01, 14.8], [-3.43, 0.06, 17.18], [-1.48, 2.37, 17.43], [-3.4, 4.79, 7.49], [-1.7, 7.19, 7.75], [-3.4, 7.2, 9.97], [-1.7, 4.79, 9.83], [-3.4, 4.8, 12.32], [-1.7, 7.2, 12.32], [-3.4, 7.16, 14.97], [-1.73, 4.78, 14.93], [-3.49, 4.64, 17.32], [-1.42, 7.2, 17.54], [-0.0, 9.59, 7.49], [-8.49, 2.39, 7.75], [-0.0, 2.39, 9.97], [-8.49, 9.6, 9.83], [0.0, 0.0, 12.32], [-8.49, 2.4, 12.32], [-0.11, 2.41, 14.7], [-8.59, -0.01, 14.61], [-9.96, 0.04, 17.21], [-8.43, 2.4, 16.66], [-0.0, 4.79, 7.49], [-8.49, 7.19, 7.75], [-0.0, 7.2, 9.97], [-8.49, 4.79, 9.83], [0.0, 4.8, 12.32], [-8.49, 7.2, 12.32], [-0.13, 7.18, 14.71], [-8.59, 4.81, 14.62], [-9.99, 4.74, 17.29], [-8.5, 7.19, 16.65], [-1.02, 4.77, 30.87], [-3.11, 7.21, 30.86], [-4.61, 5.99, 30.91], [-3.13, 2.31, 30.86], [-1.0, 0.06, 30.86], [-3.65, 4.72, 29.58], [-0.48, 7.26, 29.58], [-2.07, 1.19, 29.55], [-0.38, 2.47, 29.43], [-3.76, 9.51, 29.42], [-2.89, 2.43, 28.05], [-1.25, 9.55, 28.05], [-1.16, 4.77, 27.99], [-2.98, 7.22, 27.99], [-3.74, 4.73, 26.56], [-0.41, 7.26, 26.56], [-2.07, 5.99, 26.56], [-0.37, 2.43, 26.54], [-3.77, 9.55, 26.53], [-1.24, 4.73, 25.12], [-2.9, 7.25, 25.11], [-9.71, 1.19, 25.1], [-2.94, 2.46, 25.09], [-1.2, 9.54, 25.09], [-0.36, 2.44, 23.63], [-3.77, 9.51, 23.68], [-3.79, 4.72, 23.64], [-0.4, 7.26, 23.61], [-1.16, 4.73, 22.2], [-2.94, 7.2, 22.04], [-4.63, 5.98, 22.25], [-2.91, 2.49, 22.13], [-1.29, 9.57, 22.18], [-3.94, 4.73, 20.72], [-0.36, 7.2, 20.75], [-2.19, 1.19, 20.68], [-0.51, 2.43, 20.47], [-3.89, 9.53, 20.88], [-3.31, 2.24, 19.29], [-1.45, 9.34, 19.46], [-1.53, 5.03, 19.58], [-3.49, 7.2, 19.14], [-6.12, 4.77, 30.87], [-8.2, 7.21, 30.86], [-9.7, 5.99, 30.91], [-8.23, 2.31, 30.86], [-6.1, 0.06, 30.86], [-8.74, 4.72, 29.58], [-5.57, 7.26, 29.58], [-7.16, 1.19, 29.55], [-5.47, 2.47, 29.43], [-8.85, 9.51, 29.42], [-7.98, 2.43, 28.05], [-6.34, 9.55, 28.05], [-6.25, 4.77, 27.99], [-8.07, 7.22, 27.99], [-8.83, 4.73, 26.56], [-5.5, 7.26, 26.56], [-7.16, 5.99, 26.56], [-5.46, 2.43, 26.54], [-8.86, 9.55, 26.53], [-6.33, 4.73, 25.12], [-7.99, 7.25, 25.11], [-4.62, 1.19, 25.1], [-8.04, 2.46, 25.09], [-6.3, 9.54, 25.09], [-5.48, 2.44, 23.66], [-8.9, 9.51, 23.64], [-8.87, 4.73, 23.61], [-5.47, 7.29, 23.62], [-6.32, 4.74, 22.25], [-8.07, 7.24, 22.11], [-9.7, 5.98, 22.2], [-8.12, 2.48, 22.06], [-6.46, 9.58, 22.2], [-8.96, 4.75, 20.62], [-5.56, 7.18, 20.84], [-7.24, 1.17, 20.65], [-5.56, 2.41, 20.84], [-8.93, 9.53, 20.64], [-8.11, 2.33, 19.15], [-6.07, 9.56, 19.45], [-6.24, 4.78, 19.49], [-8.23, 7.21, 19.11]], "largest_force_eV_per_A": 0.033}, "run_times": ["structure search with the learned potential PET-MAD and D3 (144 atoms): 313 s on 16 vCPUs (AMD EPYC).", "r²SCAN+rVV10 relaxation of a slab in our DFT code, 4 runs (60 to 144 atoms): 195 to 4,477 s each on 16 vCPUs (AMD EPYC, Intel Xeon).", "r²SCAN+rVV10 single point of a slab in our DFT code, 3 runs (144 atoms): 930 to 1,049 s each on 60 vCPUs (Intel Xeon).", "r²SCAN+rVV10 single point of a slab in our DFT code (60 atoms): 230 s on 16 vCPUs (AMD EPYC).", "r²SCAN+rVV10 relaxation of a slab in our DFT code, 3 runs (84 atoms): 149 to 168 s each on 16 vCPUs (Intel Xeon).", "r²SCAN+rVV10 single point of a slab in our DFT code, 3 runs (84 atoms): 148 to 175 s each on 16 vCPUs (Intel Xeon)."]}